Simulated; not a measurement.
{"formula": "Pt5Ag2Zn", "space_group": "I4/mmm", "property": "electric field gradients and quadrupole couplings", "method": {"name": "r²SCAN", "program": "dft", "known_error": "These runs use's own PAW data, which differ from the ground state's."}, "notes": ["The gradients are for atoms at rest. Vzz is the tensor's principal value of largest size. A coupling is the size of eQVzz/h, for the isotope's tabulated quadrupole moment Q (Stone, IAEA, INDC(NDS)-0833, 2021). A site's number counts its element's sites in the structure's order.", "Spin–orbit coupling is left out, which can move the gradients at and beside Pt. In our tests it moved some heavy elements' by next to nothing, and Bi's in Bi₂Se₃ by over half."], "caution": "Some of these results are doubtful; see the notes after them.", "values": {"sites": {"Pt1": {"Vzz_1e21_V_per_m2": -0.52, "asymmetry": 0.0, "Vzz_axis": "along c"}, "Pt2": {"Vzz_1e21_V_per_m2": 3.66, "asymmetry": 0.8, "Vzz_axis": "along c"}, "Ag": {"Vzz_1e21_V_per_m2": -2.44, "asymmetry": 0.0}, "Zn": {"Vzz_1e21_V_per_m2": -1.18, "asymmetry": 0.0, "isotope": "67Zn", "quadrupole_coupling_size_MHz": 3.49, "highest_NQR_line_MHz": 1.05}}}, "structure": {"cell": {"a": 3.963, "c": 15.758}, "sites": [["Pt", "2a", 0, 0, 0], ["Pt", "8g", 0, 0.5, 0.1175], ["Ag", "4e", 0, 0, 0.2498], ["Zn", "2b", 0, 0, 0.5]], "relaxed_in": "r²SCAN", "starting_structure": "a calculated one from the Alexandria database"}, "ground_state": {"method": "r²SCAN", "program": "dft", "energy_above_hull_meV_per_atom": 42, "magnetic_order": "none"}, "notes_on_the_results": {"notes": ["At Pt1, a coarser mesh of k-points changes the gradient by 16%.", "By Löwdin's projections in the DFT code, Pt1's d orbitals hold 8.98 electrons, and dxy + dx²−y² − (dxz + dyz)/2 − dz² is +0.16, with z along the axis of Vzz; Pt2's d orbitals hold 9.13 electrons, and dxy + dx²−y² − (dxz + dyz)/2 − dz² is −0.10, with z along the axis of Vzz. These counts move charge from anions to cations, so they compare only between sites with like neighbours, and to about 0.03 electron. A positive imbalance makes Vzz more positive, but uneven p orbitals, which aren't counted, often outweigh it.", "The gradient at Pt1 and Pt2 is what is left of large parts that cancel.", "At Ag and Zn, a coarser mesh of k-points may change the gradient by up to a quarter, or by 0.04 × 10²¹ V/m² where it is small.", "We haven't compared a gradient at Pt1 and Pt2 with measurement, so the known error doesn't cover it."]}, "run_times": {"this_property": ["r²SCAN single point with electric field gradients (8 atoms, 3,087 k-points): 48 s on 4 vCPUs (Intel Xeon).", "r²SCAN single point with electric field gradients on a coarser k-mesh as a check (8 atoms, 1,600 k-points): 39 s on 4 vCPUs (Intel Xeon).", "r²SCAN single point (8 atoms, 800 k-points): 29 s on 4 vCPUs (AMD EPYC).", "Together these used 7.7 vCPU-minutes."]}}